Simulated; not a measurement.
{"formula": "MnSbTe2I", "space_group": "C2/m", "property": "relaxed structure and formation energy", "method": {"name": "r²SCAN+rVV10", "program": "our DFT code"}, "notes": ["A learned potential took the relaxation's first steps, and DFT finished it. No distortion of lower symmetry was looked for, except any that an order of spins or orbitals brings, so the crystal may be unstable against one.", "The values with spin–orbit coupling rest on a further run, with no atom moved and the spins started along c. All the others leave it out. In our tests on six compounds, our DFT code and VASP differed by 0.01 eV per atom on average in the coupling's effect on the formation energy.", "The hull is built from a list of measured and predicted phases of these elements, in the same method. Most of those were relaxed by a learned potential and then loosely by DFT, which in a few left the potential's cell as it was.", "In our tests the cohesive energies of 22 transition metals missed by 0.4 eV per atom on average, and a compound carries its elements' errors in proportion.", "A label such as Mn1 counts that element's sites, in the structure's order.", "Our list of phases has no other structure of this formula, so none was compared.", "Its gap is called direct or indirect in the zone of the magnetic cell, which is twice as large as the crystal's primitive cell and folds its bands.", "Without a U, the gap in r²SCAN+rVV10 of a compound with moments on an open d shell can be several times too narrow.", "With spin–orbit coupling a gap in r²SCAN+rVV10 is usually too narrow, so it needn't be nearer the real one than the gap without.", "r²SCAN+rVV10 can choose the wrong magnetic order, or give one to a crystal that really has none."], "caution": "Some of these results are doubtful; see the notes after them.", "values": {"formation_energy_eV_per_atom": -0.411, "energy_above_hull_meV_per_atom": 10, "cohesive_energy_eV_per_atom": 2.95, "band_gap_eV": 1.2, "gap_is_direct": false, "least_direct_gap_eV": 1.32, "density_g_per_cm3": 5.9, "volume_Å3_per_atom": 31.47, "magnetic_order": "antiferromagnetic", "kind_of_order_is_decided_in_this_method": true, "net_moment_μB_per_formula_unit": 0.0, "formation_energy_with_spin_orbit_eV_per_atom": -0.399, "band_gap_with_spin_orbit_eV": 1.05, "dimensions_of_bonding": 3, "is_polar": false, "nearest_neighbours_Å": {"Mn–Te": 2.81, "Sb–Te": 2.83, "Mn–I": 2.89}, "neighbours": {"Mn1": "6 Te (2 at 2.81 and 4 at 2.92 Å) [MnTe₆ octahedron]", "Mn2": "4 I at 2.89 Å and 2 Te at 2.90 Å [MnI₄Te₂ octahedron, angles 86 to 94°]", "Sb": "5 Te (1 at 2.83, 2 at 2.94 and 2 at 3.29 Å)", "Te1": "2 Mn at 2.81 and 2.90 Å and 2 Sb at 2.94 Å", "Te2": "3 Sb (1 at 2.83 and 2 at 3.29 Å) and 2 Mn at 2.92 Å", "I": "2 Mn at 2.89 Å (94° apart)"}, "lowest_mixture_of_other_formulas": [{"formula": "Sb2Te3", "space_group": "R-3m", "share_of_atoms": 0.5, "formation_energy_eV_per_atom": -0.128, "structure_is_from": "the Materials Project"}, {"formula": "MnI2", "space_group": "P-3m1", "share_of_atoms": 0.3, "formation_energy_eV_per_atom": -0.812, "structure_is_from": "the Materials Project"}, {"formula": "MnTe", "space_group": "P4/nmm", "share_of_atoms": 0.2, "formation_energy_eV_per_atom": -0.568, "structure_is_from": "our own calculations"}], "energy_above_that_mixture_meV_per_atom": 10}, "structure": {"cell": {"a": 13.977, "b": 4.22, "c": 10.673, "beta": 89.51}, "sites": [["Mn", "2a", 0, 0, 0], ["Mn", "2c", 0, 0, 0.5], ["Sb", "4i", 0.2877, 0, 0.187], ["Te", "4i", 0.0735, 0, 0.7538], ["Te", "4i", 0.3633, 0, 0.9404], ["I", "4i", 0.3692, 0, 0.5726]], "relaxed_in": "r²SCAN+rVV10", "before_relaxation": {"source": "a calculated one, made by putting other elements into a structure from the Materials Project or the Crystallography Open Database and relaxing it with the learned potential PET-OMat", "space_group": "C2/m", "cell": {"a": 14.282, "b": 4.249, "c": 10.803, "beta": 90.76}, "sites": [["Mn", "2a", 0, 0, 0], ["Mn", "2c", 0, 0, 0.5], ["Sb", "4i", 0.2916, 0, 0.1843], ["Te", "4i", 0.0706, 0, 0.7565], ["Te", "4i", 0.3636, 0, 0.939], ["I", "4i", 0.3739, 0, 0.572]]}}, "notes_on_the_results": {"notes": ["Through its 6 Te, Mn1 shares edges with 2 Mn and 6 Sb, and corners with 2 Mn (Mn–Te–Mn 138°) and 4 Sb. Through its 2 Te and 4 I, Mn2 shares edges with 2 Mn, and corners with 2 Mn (Mn–Te–Mn 138°) and 4 Sb. Through its 5 Te, Sb shares edges with 3 Mn and 4 Sb, and corners with 4 Mn.", "The strongest bonds, judged by their lengths, form a three-dimensional network, which would be layers without the Sb–Te bonds of 3.29 Å or more.", "The formation energy is relative to antiferromagnetic δ-Mn (lower in r²SCAN+rVV10 than its usual form), rhombohedral Sb, trigonal Te and solid I₂.", "The MnTe in the mixture lies 12 meV per atom below its usual form, which is in space group P6_3/mmc (COD 1537607).", "Its band edges weren't searched for again with spin–orbit coupling, so its gap with that may be too wide."], "on_the_method": {"known_error": "On compounds with a large volume per atom in our tests, it missed measured formation enthalpies by 0.06 eV per atom and volumes by 1.7% on average. Its competing phases and elements may have used any of our builds. Put on one zero, their energies agreed within 0.13 meV per atom in nine of ten, but about one magnetic run in fifty ended in another state."}}, "run_times": {"relaxation_and_ground_state": ["Our DFT code, r²SCAN+rVV10 single point, 4 runs (10 atoms, spin-polarised): from 22 s (40 k-points, light settings) to 35 s (40 k-points) on 4 vCPUs (Intel Xeon), summing to 1.8 min.", "Our DFT code, r²SCAN+rVV10 single point, 10 runs (spin-polarised, light settings): from 7 s (20 atoms, 24 k-points) to 22 s (40 atoms, 12 k-points) on 16 vCPUs (Intel Xeon), summing to 2.5 min.", "Our DFT code, r²SCAN+rVV10 relaxation, 4 runs (spin-polarised): from 20 s (10 atoms, 144 k-points, 2 steps) to 72 s (10 atoms, 81 k-points, 10 steps) on 16 vCPUs (Intel Xeon), summing to 2.5 min.", "Our DFT code, r²SCAN+rVV10 single point with band energies, 7 runs (20 atoms, spin-polarised): from 22 s (72 k-points, bands at 15 k-points) to 80 s (72 k-points, bands at 39 k-points) on 16 vCPUs, summing to 5.4 min.", "Our DFT code, r²SCAN+rVV10+SOC single point with band energies (20 atoms, 12 k-points, bands at 16 k-points): 2.1 min on 16 vCPUs (Intel Xeon).", "Together these used 3.4 vCPU-hours."]}}